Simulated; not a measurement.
{"material": "Pt5TlP", "space_group": "P4/mmm (123)", "method": "Plane-wave PAW DFT in our DFT code, on a perfect, fully ordered crystal, which may really be disordered, or stable only at another pressure or temperature. The main method, r²SCAN, relaxed it at 0 K within its space group, and searched its primitive cell for a lower electronic or magnetic state. Its Fermi surface is in r²SCAN, PBEsol, LAK (the meta-GGA of Lebeda, Aschebrock and Kümmel), HSE06 and r²SCAN with spin–orbit coupling, all from that structure and any moments, with no further search. Spin–orbit coupling is left out unless it's named. The interpolated bands were cut into sheets at a row of energies, for a thermal mean at 295 K, and Chambers's formula was summed over the electrons' semiclassical orbits on them, without magnetic breakdown. Except in any section on phonons, the scattering isn't calculated. Every state is assumed to have either the same mean free path λ or the same relaxation time, whose size then cancels from the weak-field Hall coefficient.", "definitions": "The Hall tensor R is that of E = (R B) × J, and is negative for electrons. Its mean is a third of its trace. The Hall density is 1/|eR|, from that mean, and counts the carriers only for a single round pocket. ρλ is the resistivity times an equal path, and its mean is that of the mean conductivity. The Hall mobility is the size of the mean R over the mean resistivity, so in an anisotropic metal it mixes directions. It's left out where the anisotropy is extreme, or puts it above the mobility for every choice of axes. The ballistic conductance is per area of the named plane. x lies along a, y in the plane of a and b, and z at right angles to both.", "tests": "Our tests, as shares of a Hall tensor's largest component (or of 0.5e-10 m³/C, if that is more), for assumed scattering: in the main method, finer meshes and sheets moved about 4,000 metals' tensors at 0 K by a median 0.3%, about one in 100 by over 10%, and the worst by 56%. Our own sum over the triangles stands in for the orbits where the usual sheets failed, where ρλ differs over tenfold between directions, or where the tensors at 0 and 295 K lie very far apart. In PBEsol, VASP with BoltzTraP2 repeated 131 cells of up to 8 atoms within a median 2.5% for equal paths and 5% for equal times, though a tenth were over about 20% off, and the worst 73%. The finer settings moved the mean transverse magnetoresistance at 100 T nm by a median 0.3% of itself and up to 20%, where it's over 0.001%. HSE06's k-mesh is twice as coarse as the others', and neither it nor the phonons' meshes were tested.", "lab_check": "Our Hall coefficients missed their lab check, which was fixed beforehand for equal paths. In 15 nonmagnetic compounds at room temperature, two of them silicides and none an aluminide, the main method's differed from the measured ones by a median 59%, with one sign wrong, and 5 of 14 elements' signs were wrong too. For equal times the compounds' differed by 57%, with no sign wrong. With the phonons' own scattering they differed by 39%, with no sign wrong, in the 14 that gave a value. Most of the measurements are of films or were read off figures, and three doubtful ones were left out. Other studies of three of our worst misses, which we looked for only afterwards, differ from those used by up to tenfold and lie nearer to ours, so these figures may overstate our errors up to twofold.", "series": ["Crystals in P4/mmm with 1 P, 1+4 Pt and 1 X in the primitive cell: Hall coefficients", "Crystals in P4/mmm with 1+4 Pt, 1 Tl and 1 X in the primitive cell: Hall coefficients"], "doubts": ["Some of these results are doubtful; see the notes after them."], "with_the_phonons'_scattering": "Its phonons weren't calculated, so its stability is unchecked too.", "Hall_coefficient_at_295_K_for_assumed_scattering_1e-10_m3_C": {"r²SCAN": {"equal_mean_free_paths": {"field along a": -1.17, "field along c": 19.6, "mean": 5.75}, "equal_relaxation_times": {"field along a": 5.96, "field along c": 9.88, "mean": 7.26}}, "PBEsol": {"equal_mean_free_paths": {"field along a": -1.01, "field along c": 18.9, "mean": 5.63}, "equal_relaxation_times": {"field along a": 6.33, "field along c": 10.2, "mean": 7.6}}, "LAK": {"equal_mean_free_paths": {"field along a": -1.31, "field along c": 19.4, "mean": 5.59}, "equal_relaxation_times": {"field along a": 5.58, "field along c": 9.44, "mean": 6.87}}, "HSE06": {"equal_mean_free_paths": {"field along a": -1.89, "field along c": 27.1, "mean": 7.77}, "equal_relaxation_times": {"field along a": 5.66, "field along c": 10.3, "mean": 7.19}}, "r²SCAN with spin–orbit coupling": {"equal_mean_free_paths": {"field along a": -1.6, "field along c": 19.8, "mean": 5.52}, "equal_relaxation_times": {"field along a": 5.77, "field along c": 4.54, "mean": 5.36}}}, "its_mean_for_equal_paths": {"sign": "All 5 methods with a value have it positive, though they share that assumption.", "range_across_methods_1e-10_m3_C": 2.25, "as_percent_of_their_mean_size": 37.0}, "from_that_mean": {"r²SCAN": {"sign": "as of holes", "Hall_density_1e22_per_cm3": 1.08, "Hall_density_per_atom": 0.175, "Hall_mobility_for_each_nm_of_path_cm2_V_s": 2.18}, "PBEsol": {"sign": "as of holes", "Hall_density_1e22_per_cm3": 1.11, "Hall_density_per_atom": 0.179, "Hall_mobility_for_each_nm_of_path_cm2_V_s": 2.17}, "LAK": {"sign": "as of holes", "Hall_density_1e22_per_cm3": 1.12, "Hall_density_per_atom": 0.18, "Hall_mobility_for_each_nm_of_path_cm2_V_s": 2.12}, "HSE06": {"sign": "as of holes", "Hall_density_1e22_per_cm3": 0.804, "Hall_density_per_atom": 0.13, "Hall_mobility_for_each_nm_of_path_cm2_V_s": 2.57}, "r²SCAN with spin–orbit coupling": {"sign": "as of holes", "Hall_density_1e22_per_cm3": 1.13, "Hall_density_per_atom": 0.182, "Hall_mobility_for_each_nm_of_path_cm2_V_s": 1.94}}, "by_band_in_r²SCAN_for_equal_paths": {"about": "The bands near the Fermi level, upwards in energy, but for those with next to no part. Two that a screw axis sticks together on a face of the zone count as one.", "bands": [{"percent_of_the_conductivity": 4.4, "part_of_the_mean_Hall_coefficient_1e-10_m3_C": 1.82}, {"percent_of_the_conductivity": 8.1, "part_of_the_mean_Hall_coefficient_1e-10_m3_C": 2.33}, {"percent_of_the_conductivity": 39.1, "part_of_the_mean_Hall_coefficient_1e-10_m3_C": 6.0}, {"percent_of_the_conductivity": 48.3, "part_of_the_mean_Hall_coefficient_1e-10_m3_C": -4.39}]}, "magnetoresistance": {"about": "The rise of the resistivity in a field, in % and to no finer than 0.001, for equal paths. It depends only on the field times the path. A mean is over fields and currents along x, y and z. These values have no lab check.", "transverse_mean": {"r²SCAN": {"100 T nm": 1.1, "1000 T nm": 41.0}, "PBEsol": {"100 T nm": 1.2, "1000 T nm": 41.0}, "LAK": {"100 T nm": 1.1, "1000 T nm": 41.0}, "HSE06": {"100 T nm": 1.2, "1000 T nm": 44.0}, "r²SCAN with spin–orbit coupling": {"100 T nm": 1.0, "1000 T nm": 41.0}}, "longitudinal_mean": {"r²SCAN": {"100 T nm": 0.38, "1000 T nm": 10.0}, "PBEsol": {"100 T nm": 0.4, "1000 T nm": 11.0}, "LAK": {"100 T nm": 0.36, "1000 T nm": 9.8}, "HSE06": {"100 T nm": 0.32, "1000 T nm": 9.2}, "r²SCAN with spin–orbit coupling": {"100 T nm": 0.27, "1000 T nm": 11.0}}, "in_r²SCAN_at_100_T_nm": {"field along x": {"current along x": 0.47, "current along y": 1.3, "current along z": 1.2}, "field along y": {"current along x": 1.3, "current along y": 0.47, "current along z": 1.2}, "field along z": {"current along x": 0.95, "current along y": 0.95, "current along z": 0.2}}}, "Fermi_surface": {"r²SCAN": {"rho_lambda_1e-16_ohm_m2": {"along a": 30.4, "along c": 20.9, "mean": 26.4}, "mean_speed_1e5_m_s": 6.77, "ballistic_conductance_1e15_S_m2": {"(001)": 0.303, "(100)": 0.235, "(110)": 0.256, "(101)": 0.281, "(111)": 0.279}}, "PBEsol": {"rho_lambda_1e-16_ohm_m2": {"along a": 30.1, "along c": 20.3, "mean": 25.9}, "mean_speed_1e5_m_s": 6.35, "ballistic_conductance_1e15_S_m2": {"(001)": 0.31, "(100)": 0.238, "(110)": 0.258, "(101)": 0.287, "(111)": 0.283}}, "LAK": {"rho_lambda_1e-16_ohm_m2": {"along a": 30.1, "along c": 21.1, "mean": 26.3}, "mean_speed_1e5_m_s": 6.9, "ballistic_conductance_1e15_S_m2": {"(001)": 0.301, "(100)": 0.237, "(110)": 0.259, "(101)": 0.282, "(111)": 0.281}}, "HSE06": {"rho_lambda_1e-16_ohm_m2": {"along a": 36.0, "along c": 22.8, "mean": 30.2}, "mean_speed_1e5_m_s": 8.06, "ballistic_conductance_1e15_S_m2": {"(001)": 0.277, "(100)": 0.205, "(110)": 0.222, "(101)": 0.243, "(111)": 0.24}}, "r²SCAN with spin–orbit coupling": {"rho_lambda_1e-16_ohm_m2": {"along a": 34.0, "along c": 21.6, "mean": 28.5}, "mean_speed_1e5_m_s": 6.07, "ballistic_conductance_1e15_S_m2": {"(001)": 0.291, "(100)": 0.214, "(110)": 0.233, "(101)": 0.259, "(111)": 0.255}}}, "at_0_K": {"Hall_coefficient_1e-10_m3_C": {"r²SCAN": {"equal_mean_free_paths": {"field along a": -1.16, "field along c": 19.8, "mean": 5.83}, "equal_relaxation_times": {"field along a": 5.99, "field along c": 10.1, "mean": 7.36}}}, "largest_change_of_a_component_with_finer_meshes_and_sheets_in_r²SCAN": {"equal_mean_free_paths": {"1e-10_m3_C": 0.061, "percent_of_the_largest_component": 0.3}, "equal_relaxation_times": {"1e-10_m3_C": 0.018, "percent_of_the_largest_component": 0.2}}}, "copper_calculated_likewise": {"Hall_coefficient_at_295_K_1e-10_m3_C": {"with_the_phonons'_scattering": {"r²SCAN": -0.399, "PBEsol": -0.389, "RPBE": -0.477}, "equal_mean_free_paths": {"r²SCAN": -0.357, "PBEsol": -0.358, "LAK": -0.35, "HSE06": -0.375}, "equal_relaxation_times": {"r²SCAN": -0.452, "PBEsol": -0.453, "LAK": -0.444, "HSE06": -0.472}}, "transverse_magnetoresistance_at_100_T_nm_percent": {"r²SCAN": 0.027, "PBEsol": 0.027, "LAK": 0.027, "HSE06": 0.028}}, "structure_in_r²SCAN": {"conventional_cell": {"lengths_A": [3.9702, 3.9702, 7.1583], "angles_deg": [90.0, 90.0, 90.0]}, "primitive_vectors_A": [[3.9702, 0.0, 0.0], [0.0, 3.9702, 0.0], [0.0, 0.0, 7.1583]], "fractional_sites": [["Pt", 0.0, 0.0, 0.0], ["Pt", 0.0, 0.5, 0.3033], ["Pt", 0.5, 0.0, 0.3033], ["Pt", 0.0, 0.5, 0.6967], ["Pt", 0.5, 0.0, 0.6967], ["Tl", 0.5, 0.5, 0.0], ["P", 0.0, 0.0, 0.5]]}, "notes_on_the_results": {"doubts": ["For a field along at least one axis, the Hall coefficient's sign depends on the scattering."]}, "run_times": ["r²SCAN relaxation of the crystal, with a search for lower electronic states, in our DFT code (7 atoms): 156 s on 32 vCPUs (Intel Xeon).", "r²SCAN Fermi sheets at 295 K, with their orbits in a magnetic field, in our DFT code (7 atoms): 282 s on 16 vCPUs (Intel Xeon).", "r²SCAN Fermi sheets at 0 K, with their orbits in a magnetic field, in our DFT code, 2 runs (7 atoms): 15 to 59 s each on 16 vCPUs (AMD EPYC, Intel Xeon).", "PBEsol Fermi sheets at 295 K, with their orbits in a magnetic field, in our DFT code (7 atoms): 130 s on 16 vCPUs (Intel Xeon).", "LAK Fermi sheets at 295 K, with their orbits in a magnetic field, in our DFT code (7 atoms): 176 s on 16 vCPUs (Intel Xeon).", "HSE06 Fermi sheets at 295 K, with their orbits in a magnetic field, in our DFT code (7 atoms): 168 s on 16 vCPUs (AMD EPYC).", "r²SCAN with spin–orbit coupling Fermi sheets at 295 K, with their orbits in a magnetic field, in our DFT code (7 atoms): 92 s on 16 vCPUs (AMD EPYC)."]}